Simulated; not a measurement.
{"formula": "Zr6NbPd5", "space_group": "Immm", "property": "optical response and colour of a metal", "method": {"name": "r²SCAN", "program": "dft", "known_error": "In our tests on 21 metals, its reflectance near 633 nm missed the measured one by 4 percentage points in the median, but by 19 to 28 in copper, TiN and AuAl₂, and in an earlier test by 38 in VN."}, "notes": ["The spectrum is that of independent particles, without local fields or spin–orbit coupling. The free electrons' damping isn't calculated, but taken as 0.1 eV. The transitions between bands are smeared by 0.1 eV, and their lifetimes, which would smooth peaks and dips, are left out.", "A reflectance is a flat surface's at normal incidence, and the colour is that of its mirror reflection in daylight. They and ε are means over polarisations. The film is free-standing and has that mean ε, and the sunlight is AM1.5G. The sphere is far smaller than the wavelength, and a value for a range is a mean over photon energy.", "The lowest plasmon is taken as the first energy at which ε₁ rises through zero with an ε₂ under 2, or under 5 if that zero is sharp. The strongest peak of energy loss can lie far higher. Over 8 eV ε₁ often grazes zero, so the plasmon can be many eV wide, and another zero could have counted. Its energy hasn't been tested against measurement."], "structure": {"cell": {"a": 4.758, "b": 6.622, "c": 14.285}, "sites": [["Zr", "4g", 0, 0.2512, 0], ["Zr", "8l", 0, 0.2492, 0.3351], ["Nb", "2b", 0, 0.5, 0.5], ["Pd", "2c", 0.5, 0.5, 0], ["Pd", "4i", 0, 0, 0.1645], ["Pd", "4j", 0.5, 0, 0.3246]], "relaxed_in": "r²SCAN", "starting_structure": "a calculated one from the Alexandria database"}, "values": {"unscreened_plasma_energy_of_free_electrons_eV": 3.79, "least_unscreened_plasma_energy_over_polarisations_eV": 3.45, "polarisation_of_plasmon_and_onset": "along a", "lowest_plasmon_eV": 11.97, "interband_onset_eV": null, "reflectance_percent": {"450 nm": 49, "550 nm": 56, "633 nm": 62, "650 nm": 65}, "permittivity_at_633_nm": {"ε1": -8.2, "ε2": 15}, "interband_ε2": {"0.5 eV": 107, "0.75 eV": 60, "1 eV": 44, "1.25 eV": 37, "1.5 eV": 28, "2 eV": 15, "3 eV": 11, "5 eV": 10}, "plasmonic_quality_−ε1/ε2_at_633_nm": 0.54, "colour_CIELAB": {"L*": 80, "a*": 2, "b*": 7, "C*": 8}, "sunlight_absorbed_by_an_opaque_piece_percent": 35, "daylight_through_a_10_nm_film_percent": 30, "width_of_hyperbolic_range_eV": 0.0, "absorption_of_a_small_sphere_in_water_um2_per_um3": {"400 to 700 nm": 20, "700 to 1350 nm": 4.0}, "mean_interband_ε2_from_800_to_2500_nm": 50}, "ground_state": {"method": "r²SCAN", "program": "dft", "energy_above_hull_meV_per_atom": 78, "magnetic_order": "none"}, "notes_on_the_results": {"notes": ["The free electrons' plasma energy is 3.79 eV (4.0 along a, 3.9 along b and 3.4 along c). The plasmon is given for light polarised along a, where the crystal conducts best. That polarisation's ε₁ first rises through zero at 3.05 eV, but with an ε₂ of 9.4 that is too damped to count as a plasmon. The lowest zero that is sharp, or has little loss, is the plasmon at 11.97 eV.", "Up to 8 eV, the mean ε₂ of the transitions between bands has a local peak of 12 at 4.2 eV. For light polarised along a, the ε₂ of the transitions between bands is already over 1 at 0.3 eV, the lowest energy that is looked at, so no onset is given. A clear window, in which it stays under 1 just above the plasmon, is looked for only where the plasmon lies under 5 eV.", "The absorption of a small sphere of it in water has no strong, clear peak between 0.5 and 5 eV, but rises to 49 μm² per μm³ by 5 eV. The sphere's plasmon needs ε₁ near −3.5 and a small ε₂.", "From 4.13 eV to 4.58 eV, ε₁ is negative for one polarisation and positive for another, and that is the widest of several such stretches. But to count as hyperbolic it has to be larger in size than ε₂ in both, and no such range is 0.05 eV wide. Within that stretch it comes nearest at 4.50 eV, where ε is 0.43 + 12i along a, −0.46 + 12i along b and −0.22 + 11i along c."]}, "run_times": {"this_property": ["r²SCAN single point with independent-particle optics (12 atoms, 243 k-points, 216 bands, k·p interpolation between the k-points): 3.4 min on 4 vCPUs (Intel Xeon)."]}}